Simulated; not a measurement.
{"formula": "Ba2FeS3", "space_group": "Pnma", "property": "Bader charges", "method": {"name": "r²SCAN+rVV10, with Bader's analysis of the density", "program": "our DFT code", "known_error": "In our tests on over 100 crystals, our DFT code's and VASP's mean charges of an element differed by 0.01 e in the median, and by about 0.3 e at most, in perchlorates, where our DFT code's match a calculation with all the electrons."}, "notes": ["Sites are numbered by element in the order of the structure's list, and are given only where an element's atoms differ by 0.05 e or more.", "A Bader charge is not an oxidation state: in a salt it's usually smaller, and in an alloy it also counts how the atoms share the space.", "Our own script averages the atoms' charges, and gives any maximum of the density on a bond between two like atoms of a non-metal or metalloid to those atoms.", "The remaining notes are on the crystal's structure and ground state.", "r²SCAN's large moments can open a gap in a chalcogenide or pnictide of Fe, Co or Ni that is really a metal, as FeSe is, though a real gap may also be over twice as wide.", "r²SCAN+rVV10 can choose the wrong magnetic order, or give one to a crystal that really has none.", "r²SCAN puts the magnetic metals Cr, Fe and Co too low in energy beside many of their compounds, so this crystal's energy above the hull may be too high."], "values": {"mean_charges_e": {"Ba": 1.46, "Fe": 0.95, "S": -1.29}, "charges_of_unlike_sites_e": {"S1": -1.3, "S2": -1.25, "S3": -1.32}, "mean_basin_volumes_Å3": {"Ba": 26.3, "Fe": 13.3, "S": 30.5}}, "structure": {"cell": {"a": 12.132, "b": 4.218, "c": 12.316}, "sites": [["Ba", "4c", 0.0109, 0.25, 0.1735], ["Ba", "4c", 0.1737, 0.25, 0.5232], ["Fe", "4c", 0.2562, 0.25, 0.8032], ["S", "4c", 0.1357, 0.25, 0.9474], ["S", "4c", 0.2723, 0.25, 0.2171], ["S", "4c", 0.4394, 0.25, 0.8598]], "relaxed_in": "r²SCAN+rVV10", "starting_structure": "a calculated one from the Open Quantum Materials Database"}, "ground_state": {"method": "r²SCAN+rVV10", "program": "our DFT code", "energy_above_hull_meV_per_atom": 10, "magnetic_order": "antiferromagnetic"}, "run_times": {"this_property": ["Our DFT code, r²SCAN+rVV10 single point with Bader charges (48 atoms, 45 k-points, spin-polarised): 2.3 min on 16 vCPUs (AMD EPYC)."]}}